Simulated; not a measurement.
{"step": "IrO* → Ir* + O*", "face": "Ir(211)", "about": "Part of a network of reactions for the thermal atomic layer deposition of Ir on itself. The slab was cut from the crystal at rev-vdW-DF2's lattice (a = 3.859 Å), and is 8.5 Å thick, with its lowest 50% of atoms held. It has (111) terraces three atoms wide, between (100) steps. In rev-vdW-DF2's tests of this slab with Cl, CO and an adatom, a finer k-mesh than the energies' moved an energy of adsorption by up to 0.008 eV (0.4%), a wider cell (where the site was the same) by 0.009 eV (0.5%), and more held layers by 0.02 eV (1.2%), where the percentages are of those energies' mean size.", "method": "Plane-wave PAW DFT in our DFT code. rev-vdW-DF2 made the structures and vibrations, from starts that learned potentials proposed, and r²SCAN+rVV10, optB88-vdW and RPBE are single points on those structures. optB88-vdW is close kin to rev-vdW-DF2, so their agreement shows little, and RPBE has no dispersion, so it binds large fragments too weakly. A star marks what is adsorbed. Each fragment is alone in its cell on a clean face, where a film that grows is crowded and rough. Energies are electronic, with no zero-point energy unless they say so. The slab is Ir72, with its lowest 36 atoms held, in a cell of 1.09 nm² by 22.5 Å, with a dipole correction. Its k-mesh is 2×2 shifted for structures and 3×3 shifted for energies, which are extrapolated from a Gaussian smearing of 0.2 eV. Each energy had a search for lower electronic states. rev-vdW-DF2's also tested for a magnet, and the other methods have spin only where it found one. Wavenumbers are with the slab held still, so by the reduced mass the stretch of a bond to one of its atoms is too low, by up to about half where that atom is much the lighter. Reactants and products are each at their lowest found, and apart, from runs that aren't among those timed here. Atoms count as bonded within 1.22 times the sum of their covalent radii plus 0.1 Å, and hollows of different stacking aren't told apart.", "search": "The learned potential PET-MAD began 18 scans and 40 guesses with the bonds half made, and refined the lowest, which it also tried at 24 other places. Another learned potential climbed from 32 copies of the lowest tops. DFT tried 2 of the lowest paths, and a lower one may exist. Moves between sites and conformers are taken to be faster than the step. One calculator jumped between all these structures, which is the likely cause of any warning on its trajectory's energy.", "known_errors": ["Against 15 barriers of small molecules on Ru, Rh, Ir and NiAl, derived from measurements (three are those of functionals that match molecular beams, one of them RPBE), the mean absolute error was 0.41 eV (46% of the mean size) in rev-vdW-DF2, 0.50 (55%) in r²SCAN+rVV10, 0.35 (39%) in optB88-vdW and 0.16 (18%) in RPBE. On average rev-vdW-DF2 put the 7 from the gas 0.56 eV (77%) too low, the 5 splittings on the surface 0.29 eV (31%) too low and the 3 recombinations 0.28 eV (22%) too high. In rev-vdW-DF2, 29 differences between them of over 0.2 eV (0.87 on average) were 58% off, and 86% had the right sign. So rev-vdW-DF2 missed our pass mark (0.2 eV and 25%, with differences under 50% off and 85% right in sign). RPBE met it. Trends between faces are barely tested. No measured case had a halogen, a precursor or a large ligand, or was on Mo or a silicide.", "In all 26 whole reactions that were checked against tabulated enthalpies (of metal halides, carbonyls and RuO₄), all four methods put the way from the gaseous precursor to the film too far uphill, by a mean 1.6 to 1.9 eV a molecule (47% to 57% of the mean size). Their spread doesn't show this error, and how it's shared among the steps is unknown.", "A random 162 steps were searched again on PET-MAD alone, about three times as hard and from another seed. In rev-vdW-DF2 its top was over 0.1 eV lower (about 14% of a typical barrier) in 24, and that much higher in 11. Only 10 of the lower ones were converged saddles that lead to the products, and those were at most 0.5 eV lower.", "As a test of the program alone, VASP made r²SCAN+rVV10 single points on the same structures for 1099 steps of smaller fragments without spin. Its barriers differed from our DFT code's by a mean 0.004 eV (0.6% of their mean size), and by at most 0.03."], "outcome": "The top is a saddle that was converged on DFT's forces, with a negative curvature along its mode. DFT relaxations from its two sides gave the structures before and after it. Those could stop at 0.05 eV/Å, so either may be a shelf and no true minimum.", "top_above_the_reactants_eV": {"rev-vdW-DF2": 1.12, "r²SCAN+rVV10": 1.16, "optB88-vdW": 1.09, "RPBE": 1.34, "range": "0.25 eV, 21% of their mean size (0.07 eV without RPBE)"}, "reaction_energy_eV": {"rev-vdW-DF2": 0.11, "r²SCAN+rVV10": 0.08, "optB88-vdW": 0.08, "RPBE": 0.26, "range": "0.18 eV, 136% of their mean size (0.03 eV without RPBE)", "signs": "agree"}, "rates": {"about": "By transition-state theory, at kT/h over the highest in free energy of the top and the two sides, with no tunnelling, diffusion or count of equivalent paths. Where two fragments meet, a constant is per site, and is to be multiplied by both coverages. The adsorbate's atoms vibrate harmonically on a rigid slab, with imaginary modes and those under 50 cm⁻¹ raised to that, which understates the entropy of what is loosely bound.", "°C": [200, 300, 400], "forward": {"rev-vdW-DF2_zero_point_change_to_the_top_eV": -0.02, "rev-vdW-DF2_prefactor_over_the_top_at_300_°C_per_s": "2.0e+12", "log10_rate_constant_per_s": {"rev-vdW-DF2": [0.6, 2.7, 4.1], "r²SCAN+rVV10": [0.2, 2.3, 3.8], "optB88-vdW": [0.9, 2.9, 4.3], "RPBE": [-1.7, 0.7, 2.5], "range": [2.6, 2.2, 1.8], "range_without_RPBE": [0.7, 0.6, 0.5]}}, "backward": {"rev-vdW-DF2_zero_point_change_to_the_top_eV": -0.02, "rev-vdW-DF2_prefactor_over_the_top_at_300_°C_per_s": "4.3e+12", "log10_rate_constant_per_s": {"rev-vdW-DF2": [2.0, 3.9, 5.2], "r²SCAN+rVV10": [1.3, 3.3, 4.7], "optB88-vdW": [2.1, 3.9, 5.2], "RPBE": [1.3, 3.3, 4.7], "range": [0.8, 0.6, 0.5], "range_without_RPBE": [0.8, 0.6, 0.5]}}}, "in_rev-vdW-DF2": {"apart": {"IrO*": "Ir to 5 Ir", "Ir*": "Ir to 5 Ir", "O*": "O to 2 Ir"}, "along_the_path": {"before": {"eV_against_the_top_on_the_structures_mesh": -0.83, "parting_Ir1–O2_Å": 2.04, "bonded": "Ir to 5 Ir; O to 2 Ir"}, "top": {"eV_against_the_top_on_the_structures_mesh": 0.0, "parting_Ir1–O2_Å": 2.99, "bonded": "Ir to 5 Ir; O to 2 Ir"}, "after": {"eV_against_the_top_on_the_structures_mesh": -0.08, "parting_Ir1–O2_Å": 3.24, "bonded": "Ir to 5 Ir; O to 3 Ir"}}, "at_the_top": {"bonds_to_the_slab_Å": {"Ir1–Ir(s)": [2.53, 2.53, 2.65, 2.67, 2.67], "O2–Ir(s)": [2.0, 2.0]}, "bader_charge_e": -0.77, "bader_charges_e": {"Ir1": -0.01, "O2": -0.76}, "work_function_eV": {"clean": 5.53, "with_it": 5.51}, "d_band_centre_of_the_bonded_atoms_when_clean_eV": -2.1, "largest_move_of_a_slab_atom_Å": 0.13, "wavenumbers_cm-1": "182i 108 112 153 348 508", "structure_Å": "Ir1 0.00 0.00 0.73; O2 -1.86 -2.28 1.27; Ir(s) 1.15 -0.85 -1.36; Ir(s) -1.06 0.96 -1.36; Ir(s) 1.44 1.76 -0.63; Ir(s) -2.47 -0.78 0.08; Ir(s) -0.27 -2.57 0.08"}}, "run_times": ["a search for a fragment's poses with the learned potential PET-MAD (74 atoms): 135 s on 16 vCPUs (AMD EPYC).", "a search for a step's saddles with the learned potential PET-MAD (74 atoms): 351 s on 16 vCPUs (AMD EPYC).", "rev-vdW-DF2 search for a saddle and its ends in our DFT code, with the learned potential PET-MAD choosing the steps (74 atoms): 510 s on 16 vCPUs (AMD EPYC).", "rev-vdW-DF2 relaxation of a slab in our DFT code (72 atoms): 37 s on 16 vCPUs (AMD EPYC).", "rev-vdW-DF2 single point on a slab in our DFT code, with a search for lower electronic states, 3 runs (72 to 74 atoms): 26 to 293 s each on 16 vCPUs (AMD EPYC).", "r²SCAN+rVV10 single point on a slab in our DFT code, with a search for lower electronic states, 2 runs (72 to 74 atoms): 165 to 504 s each on 16 vCPUs (AMD EPYC, Intel Xeon).", "optB88-vdW single point on a slab in our DFT code, with a search for lower electronic states, 2 runs (72 to 74 atoms): 40 to 74 s each on 16 vCPUs (AMD EPYC, Intel Xeon).", "RPBE single point on a slab in our DFT code, with a search for lower electronic states, 2 runs (72 to 74 atoms): 47 to 164 s each on 16 vCPUs (AMD EPYC, Intel Xeon).", "searches for saddles and their ends with a learned potential, and not DFT (74 atoms): 23 s on one shared H100.", "rev-vdW-DF2 force constants of an adsorbate by finite differences in our DFT code (74 atoms): 170 s on 16 vCPUs (AMD EPYC)."]}